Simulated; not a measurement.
{"material": "amorphous B₀.₇Hf₀.₃O₁N₀.₄₃ on GaN", "family": "amorphous insulators on GaN and silicon carbide", "design": {"channel": "GaN", "host": "B", "guest": "Hf", "share": 0.3, "nitrogen": 0.3}, "what": "band alignment of amorphous B₀.₇Hf₀.₃O₁N₀.₄₃ on GaN(0001)", "method": "The line-up is the mean of 10 stacks in r²SCAN, and the insulator's edges are the median of 6 vibrating cells in dielectric-dependent PBE0. All were quenched with the learned potential PET-MAD. The channel's edges are HSE06's, with spin–orbit coupling. The code is our DFT code, but for the channel's lattice and spin–orbit shift and the permittivity, which are VASP's. The interfaces are abrupt, with no interlayer. A stack has a gap if r²SCAN gives it over 0.3 eV at its one k-point. The others are averaged in, and the barriers are unsound if they are the majority. The optical permittivity is from r²SCAN in VASP.", "check_against_measurements": {"summary": "Barriers for holes were compared with 18 photoemission values from three groups, mostly of simple oxides on GaN. A change of insulator within one group's values was 0.63 eV off, against 1.03 eV for predicting no change, but among the metal oxides alone it was hardly better than predicting no change. Barriers for electrons failed the same check (1.6 eV off, no better than no change), and oxynitrides, the interface's own dipole and the other properties are unchecked.", "properties": {"barrier for holes": {"bar": "missed, with an error in a change of 0.63 eV, where 0.5 was allowed and predicting no change gives 1.03", "least_change_taken_as_resolved": "0.65 eV"}}, "failed": {"barrier for electrons": "an error in a change of 1.63 eV, against a bar of 0.50 and 1.60 for predicting no change"}}, "known_limit": "Against 12 measured cases on GaN and SiC, ten of this method's conduction edges were within about 0.8 eV, as often high as low. MgO's was about 3 eV too low, and that of an oxide of Al and Ti 1.5 eV too high. So a change in the barrier for electrons between insulators was no better than predicting none.", "caveats": ["By our own rule, a cell is partly crystallised if its cations' strongest Bragg peak is over half a perfect crystal's. Glassy ones have 0.15 to 0.4 of it, and some lie between.", "The hybrid's gaps of these glasses can miss those of real films by about 2 eV either way. Silica's is 9.9 eV against a measured 8.9 (Afanas'ev and Stesmans, 2000), and MgO's barriers on GaN are 2.3 eV for holes and 0.1 for electrons, against a measured 1.2 and 2.8 (Supardan and colleagues, 2019)."], "percent_of_stacks_with_a_gap": 100.0, "channel_gap_ev": 3.154, "values": {"electron_barrier_ev": 2.742, "hole_barrier_ev": 0.53, "insulator_gap_ev": 6.426, "density_g_cm3": 4.388, "optical_permittivity": 3.113}, "standard_errors_of_sampling": {"electron_barrier_ev": 0.149, "hole_barrier_ev": 0.128, "insulator_gap_ev": 0.101, "density_g_cm3": 0.101, "optical_permittivity": 0.073}, "partly_crystallised_but_counted_with_the_rest": {"stacks": "0 of 10", "cells_of_the_glass": "0 of 6"}, "definitions": "The barrier for holes is the channel's valence edge less the insulator's, and that for electrons is the insulator's conduction edge less the channel's. By our own rule, the glass's valence edge passes over one filled level for every 20 anions, which in oxides usually puts it 0.2 to 0.7 eV under the highest, and with nitrogen can put it further. Its conduction edge passes over up to as many empty levels that are spread over fewer than ten atoms.", "run_times": ["r²SCAN and HSE06 on the channel's crystal in our DFT code (4 atoms): 11 s on 16 vCPUs (Intel Xeon).", "melt, quench and vibrations of the glass with PET-MAD, 6 runs (122 atoms): 2,668 to 2,915 s each on 4 vCPUs (AMD EPYC).", "r²SCAN relaxation of the glass in our DFT code, 6 runs (122 atoms): 206 to 900 s each on 16 vCPUs (AMD EPYC).", "levels of the glass in our DFT code, once with HSE06 and twice with dielectric-dependent PBE0, 6 runs (122 atoms): 377 to 585 s each on 16 vCPUs (AMD EPYC, Intel Xeon).", "melt and quench of the insulator on the channel with PET-MAD, 10 runs (305 atoms): 1,310 to 2,922 s each on 16 vCPUs (AMD EPYC).", "r²SCAN relaxation of the stack in our DFT code, 10 runs (395 atoms): 509 to 1,805 s each on 16 vCPUs (Intel Xeon)."]}